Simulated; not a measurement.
{"title": "A matched pair for the selective deposition of TiO₂: Ti(NMe₂)₄, with SiMe₂(NMe₂)₂ as the inhibitor, on Ru(0001) and on SiO₂", "precursor": "Ti(NMe₂)₄ [tetrakis(dimethylamido)titanium]", "inhibitor": "SiMe₂(NMe₂)₂ [bis(dimethylamino)dimethylsilane]", "co-reactant": "H₂O [water]", "series": ["Selective deposition: each precursor, after SiMe₂(NMe₂)₂ [bis(dimethylamino)dimethylsilane], on two surfaces. The first is bare Ru(0001), and the second is amorphous SiO₂ with 4.1 OH per nm²", "Selective deposition: Ti(NMe₂)₄ [tetrakis(dimethylamido)titanium], after each inhibitor, on two surfaces. The first is bare Ru(0001), and the second is amorphous SiO₂ with 4.1 OH per nm²"], "method": "Plane-wave PAW DFT, on periodic slabs. Learned potentials quenched any glass and proposed the poses and paths, and r²SCAN+rVV10 refined the lowest, so it gives the structures, bond lengths and charges. The other functionals' energies are single points on those structures, with hybrids only where the slab has a gap. A lower pose or path may exist, and only a few sorts of first reaction were searched. On a layer those were up to three sorts at what is left of the surface, and one attack on the inhibitor.", "known_errors": "Such calculations failed our test of whether they predict a measured selectivity. A kinetic rule, which we fixed beforehand, turned their energies into a call of growth on one surface, on the other, or with no selectivity. It was right for 22 of 50 published cases (44%), where always saying “no selectivity” is right for 25. Of the 25 selective cases it got 6 and had 3 backwards, and it called 9 of the other 25 selective. Where all the functionals agreed it was right for 19 of 38. On 24 further cases it got 11, as does that same guess. This tests the slabs, the energies and that rule together, and says nothing of any one energy's accuracy. The simpler comparisons of rates that are given here weren't tested themselves, and neither they nor the methods' agreement should be read as a forecast of whether or where a film grows. Each surface is one small, ideal patch, which is taken to stay as it is. A rate is that of the most reactive site that was found, however scarce, so a face with few such sites can seem as reactive as one with many. Steps, grain boundaries, dirt, later reactions, the precursor's decomposition in the gas and the growth of nuclei are left out, so a ratio of first steps' rates isn't a film's selectivity. This method's transition states missed our check against measurements: r²SCAN+rVV10 put 18 of 19, mostly of small molecules on silicon and metals, lower against the gas than experiments do, and was off by 0.38 eV on average (76% of their mean size, or 3.7 decades in a rate at 250 °C), and rev-vdW-DF2 by 0.30 eV (59%). A second check judged r²SCAN+rVV10's mean errors by pass marks that we fixed beforehand. Its measurements are mostly of small molecules, and its desorptions mostly of weakly bound ones, near 200 K. The 55 free-energy barriers to desorption from metals were 22% off, mostly too high, which passes, but is no better than guessing one value for all (rev-vdW-DF2 was 30% off, mostly too low, and misses). Without Au and Ag r²SCAN+rVV10's error is 32%, which would miss. The 31 on bare oxides and graphite were 18% off, which passes (rev-vdW-DF2 was 29% off, and misses). The 20 prefactors of desorption were 1.5 decades off, mostly too high, which only just passes, but is no better than guessing one value for all. The 16 free-energy barriers to a first reaction on metals were 26% off, mostly too low, which misses (rev-vdW-DF2 was 26% off, mostly too low, and misses). The 14 free-energy barriers to a layer's decomposition on metals were 51% off, mostly too high, which misses, and is no better than guessing one value for all (rev-vdW-DF2 was 50% off, and misses). The worst was four times too high, in a perfect layer that left its fragments no free site, and 3 more layers gave no value. The 10 chances that a precursor reacts at a collision were 4.2 decades off, too high in 8, which misses, and is no better than guessing one value for all (rev-vdW-DF2 was 4.0 decades off, too high in 8, and misses). About half of those references are our estimates from the dose that saturates a face, whereas the calculation is for its best site. The 12 chances that H₂ or CH₄ reacts at a collision with a metal were 1.6 decades off, too high in 12, which passes (rev-vdW-DF2 was 1.0 decades off, too high in 10, and passes). The 43 full layers' densities were 27% off, which misses. On metals the outcome was right for 42 of 43 molecules that react on heating, and 18 of 27 that leave whole, which misses. Another 5 of its slowest cases hadn't ended. No rate was checked for a precursor of Mo, Ru or Hf, on a native oxide, or for any precursor on a layer. The SiO₂ slab isn't in its lowest form. The values here count from the slab as it was prepared, unless they say otherwise.", "definitions": "Energies are electronic ones, in eV, with no zero-point term. A binding energy, a top and a reaction energy count from the surface and the molecule apart, and are negative where they lie lower. A reaction's top is its highest saddle, or what stands in for one, and its products may lie higher still. Its barrier is that top above the whole molecule's bound state, as it's given. No barrier was searched between that state and the gas or a path's start, so the desorption barrier is taken as the binding's size. A reaction's values are those of the site where its path was followed, and its product may lie lower at another. A table of the fastest reaction's rates takes each method's own fastest at each temperature. But on a layer each reaction's way in from the gas was followed too, and gives the top where it's the harder step. A layer's loss counts from the intact layer, with any co-reactant apart. It's that of one of the better-held molecules, so a weaker one may go sooner, and the last ones later. A method that has no value for it is given r²SCAN+rVV10's in the fates. Those and the uptakes are a freshly dosed layer's, before any co-reactant. A star marks what is bound to the surface, and ·H a molecule or ligand that has taken up a hydrogen.", "rates": {"about": "Rates are by transition-state theory, from each named method's energies on r²SCAN+rVV10's structures, with a value for each temperature. The spread is the range of the methods' logarithms. rev-vdW-DF2 and optB88-vdW are close kin, so their agreement shows little. Gases are ideal, with their translation, rigid rotation, symmetry number and spin. Calculated vibrations are r²SCAN+rVV10's harmonic ones, of the whole molecule and of the surface's light atoms that it engages. A small imaginary one counts as real, and any under 50 cm⁻¹ is raised to that. Estimated vibrations come from a rule of ours, which turns a gas's rigid motions into soft vibrations and is fitted to calculated ones, so their prefactors are only typical ones. On 919 calculated states, most of them outside that fit, it misses the free energy's thermal part by 12% on average (about 13-fold in a rate at 280 °C), and by far more with bulky ligands, so it's shifted to match a like calculated state where there is one. For a bulky precursor that is bonded or reacting on an insulator's layer, that shift instead comes from fits of ours to how tightly its structure is held, made on about 4,000 calculated states. With each face left out in turn, they miss those states' thermal part by 5% on average (about threefold in a rate at 250 °C). They're less sure in the most crowded states, and at a top that is no saddle. On a conductor's layer the same fits are used, and are less sure, since they were made on insulators. They're corrected there by half of their mean miss on the clean face, for that precursor or else for others. Every site is taken to cover 0.2 nm², to match the calculated one, to ignore its neighbours and to trap each molecule that strikes it while it's empty. Desorption follows from that by detailed balance. “At once” marks a constant over kT/h, about 10¹³ s⁻¹, where this theory fails and no spread is given. A reaction's rate is how fast an unreacted site is converted for good, if that were its only reaction. A product can fall back until its by-product leaves, or until a further step uses it up, which is assumed to take a second. Only the time that a site spends unreacted is counted, so a rate can exceed that step's. A layer's group that leaves as a molecule counts as lost only once it's in the gas. An H atom that splits off an arriving molecule on a metal is assumed not to return. The rate includes the wait for a molecule, so it can't exceed the collisions, and methods that all reach that limit may still differ on the barrier. Tunnelling, other conformers and a weakly bound molecule's free gliding are left out, so the spread isn't the whole error. These are single steps on an ideal face, and not rates of growth.", "celsius": [150, 250, 350], "pressures_Pa": {"inhibitor": 100, "co-reactant": 100}}, "surfaces": {"Ru(0001)": {"is": "bare Ru(0001)", "work_function_eV": {"r²SCAN+rVV10": 5.15}}, "SiO₂": {"is": "amorphous SiO₂ with 4.1 OH per nm²", "note": "This is one patch of 1.5 nm² of one glass, whose sites differ from each other and from other patches'. It has strained small rings, and hollows about 5 Å deep.", "slab's_band_edges_from_the_vacuum_eV": {"r²SCAN+rVV10": {"highest_filled": -8.15, "lowest_empty": -1.93}, "HSE06-D3(BJ)": {"highest_filled": -9.09, "lowest_empty": -1.75}}}}, "precursor_on_the_clean_surfaces": {"Ru(0001)": {"cell": "1.01 nm², 64 atoms before the gas, 3×3 k-points and 510 eV", "doubts": ["Some of these results are doubtful; see the notes after them."], "whole_molecule": {"held_by": "3 bonds between its Ti and the face's Ru and 3 bonds between its N and the face's Ru", "shortest_distances_Å": {"its Ti to the face's Ru": 2.76, "its N to the face's Ru": 2.16}, "its_most_stretched_bond": "Ti–N, by 8%", "bader_charge_of_the_bound_molecule_e": -0.11, "binding_energy_eV": {"r²SCAN+rVV10": -3.74, "rev-vdW-DF2": -3.02, "optB88-vdW": -2.98, "spread": "0.76 eV (20%)"}, "vibrations": "calculated", "desorption": {"log10_rate_constant_per_second": {"r²SCAN+rVV10": [-20.6, -12.1, -6.3], "rev-vdW-DF2": [-12.0, -5.1, -0.5], "optB88-vdW": [-11.5, -4.8, -0.2], "spread": [9.1, 7.3, 6.1]}}}, "fastest_reaction_by_r²SCAN+rVV10_at_250_C": {"equation": "Ti(NMe₂)₄ → C₈H₂₃N₄Ti* + H*, by C–H scission", "doubts": ["Some of these results are doubtful; see the notes after them."], "sort": "scission of one of its C–H bonds", "lengths_at_its_top_Å": {"C–H, parting": 1.52}, "bader_charge_of_the_gas's_atoms_at_its_end_e": -0.6, "barrier_eV": {"r²SCAN+rVV10": 0.39, "rev-vdW-DF2": 0.37, "optB88-vdW": 0.45, "spread": "0.08 eV (21%)"}, "top_eV": {"r²SCAN+rVV10": -3.35, "rev-vdW-DF2": -2.65, "optB88-vdW": -2.53, "spread": "0.82 eV (24%)"}, "reaction_energy_eV": {"r²SCAN+rVV10": -4.35, "rev-vdW-DF2": -3.58, "optB88-vdW": -3.42, "spread": "0.93 eV (21%)"}, "vibrations": "calculated", "notes_on_the_results": {"doubts": ["On its path the molecule comes near its periodic image, so the values include that contact."]}}, "other_reactions": [{"equation": "Ti(NMe₂)₄ → Ti(NMe₂)₃* + NMe₂*", "no_result": "DFT followed it, but its top, its product or its rate was unsound, so its values are left out. As calculated it wasn't clearly faster than those that are given, though it might be."}], "notes_on_the_results": {"doubts": ["The bound molecule comes within 3.0 Å of its periodic image, so its energy includes that contact."]}}, "SiO₂": {"cell": "1.45 nm², 101 atoms before the gas, 1×1 k-points and 540 eV", "whole_molecule": {"held_by": "2 hydrogen bonds between its N and the face's H", "shortest_distances_Å": {"its N to the face's H": 1.61}, "bader_charge_of_the_bound_molecule_e": 0.18, "binding_energy_eV": {"r²SCAN+rVV10": -1.29, "rev-vdW-DF2": -1.15, "optB88-vdW": -1.47, "HSE06-D3(BJ)": -1.28, "ωB97M-V": -1.2, "spread": "0.32 eV (25%)"}, "vibrations": "calculated", "desorption": {"log10_rate_constant_per_second": {"r²SCAN+rVV10": [5.9, 8.7, 10.6], "rev-vdW-DF2": [7.6, 11.7], "optB88-vdW": [3.8, 7.0, 9.1], "HSE06-D3(BJ)": [6.0, 8.8, 10.6], "ωB97M-V": [7.1, 9.6, 11.3]}}}, "fastest_reaction_by_r²SCAN+rVV10_at_250_C": {"equation": "O–H* + Ti(NMe₂)₄ → O–Ti(NMe₂)₃* + HNMe₂", "doubts": ["Some of these results are doubtful; see the notes after them."], "sort": "exchange of its NMe₂ with the face's O–H", "lengths_at_its_top_Å": {"O–H, parting": 1.6, "H–N, forming": 1.05, "Ti–O, forming": 2.54}, "barrier_eV": "Its top lies below the bound state that is given.", "top_eV": {"r²SCAN+rVV10": -1.36, "rev-vdW-DF2": -1.2, "optB88-vdW": -1.65, "HSE06-D3(BJ)": -1.33, "ωB97M-V": -1.34, "spread": "0.45 eV (33%)"}, "reaction_energy_with_the_by_product_in_the_gas_eV": {"r²SCAN+rVV10": -1.5, "rev-vdW-DF2": -1.35, "optB88-vdW": -1.66, "HSE06-D3(BJ)": -1.55, "ωB97M-V": -1.51, "spread": "0.31 eV (21%)"}, "desorption_barrier_of_the_by_product_eV": {"r²SCAN+rVV10": 0.34, "rev-vdW-DF2": 0.29, "optB88-vdW": 0.35, "HSE06-D3(BJ)": 0.24, "ωB97M-V": 0.24, "spread": "0.11 eV (32%)"}, "vibrations": "calculated and estimated", "notes_on_the_results": {"doubts": ["Its top has no imaginary vibration among the atoms that were moved, so it's very flat, or needs more of the face to move.", "One of its bonds parts where no saddle was located, so its saddle is that of another stage.", "Its saddle is very loose, or another motion's."]}}}}, "inhibitor_on_the_clean_surfaces": {"Ru(0001)": {"cell": "1.01 nm², 64 atoms before the gas, 3×3 k-points and 510 eV", "whole_molecule": {"held_by": "2 bonds between its N and the face's Ru", "shortest_distances_Å": {"its N to the face's Ru": 2.3}, "its_most_stretched_bond": "Si–N, by 4%", "bader_charge_of_the_bound_molecule_e": 0.05, "binding_energy_eV": {"r²SCAN+rVV10": -2.08, "rev-vdW-DF2": -1.63, "optB88-vdW": -1.66, "spread": "0.45 eV (22%)"}, "vibrations": "calculated", "desorption": {"log10_prefactor_per_second_at_250_C": 20.5, "log10_rate_constant_per_second": {"r²SCAN+rVV10": [-3.6, 1.0], "rev-vdW-DF2": [1.7, 5.3, 7.8], "optB88-vdW": [1.4, 5.0, 7.5]}}}, "fastest_reaction_by_r²SCAN+rVV10_at_250_C": {"equation": "SiMe₂(NMe₂)₂ → C₆H₁₇N₂Si* + H*, by C–H scission", "doubts": ["Some of these results are doubtful; see the notes after them."], "sort": "scission of one of its C–H bonds", "bader_charge_of_the_gas's_atoms_at_its_end_e": -0.55, "barrier_eV": {"r²SCAN+rVV10": 0.23, "rev-vdW-DF2": 0.26, "optB88-vdW": 0.39, "spread": "0.16 eV (70%)"}, "top_eV": {"r²SCAN+rVV10": -1.84, "rev-vdW-DF2": -1.37, "optB88-vdW": -1.27, "spread": "0.57 eV (31%)"}, "reaction_energy_eV": {"r²SCAN+rVV10": -2.75, "rev-vdW-DF2": -2.23, "optB88-vdW": -2.15, "spread": "0.60 eV (22%)"}, "vibrations": "calculated", "log10_prefactor_per_second_at_250_C": 12.3, "notes_on_the_results": {"doubts": ["Its reaction energy is that of a lower form of the product, to which no way was calculated."]}}, "log10_rate_of_the_fastest_reaction_per_site_per_second": {"r²SCAN+rVV10": [5.3, 5.3, 5.2], "rev-vdW-DF2": [5.3, 5.3, 5.2], "optB88-vdW": [5.3, 5.3, 5.2], "spread": [0.0, 0.0, 0.0]}, "other_reactions": [{"equation": "SiMe₂(NMe₂)₂ → SiMe₂(NMe₂)* + NMe₂*", "r²SCAN+rVV10": {"reaction_energy_eV": -2.41}, "notes_on_the_results": {"doubts": ["At 250 °C its product mostly falls back."]}}]}, "SiO₂": {"cell": "1.45 nm², 101 atoms before the gas, 1×1 k-points and 540 eV", "whole_molecule": {"held_by": "2 hydrogen bonds between its N and the face's H", "shortest_distances_Å": {"its N to the face's H": 1.6}, "bader_charge_of_the_bound_molecule_e": 0.17, "binding_energy_eV": {"r²SCAN+rVV10": -1.3, "rev-vdW-DF2": -1.23, "optB88-vdW": -1.45, "HSE06-D3(BJ)": -1.28, "ωB97M-V": -1.21, "spread": "0.24 eV (18%)"}, "vibrations": "calculated", "desorption": {"log10_prefactor_per_second_at_250_C": 20.2, "log10_rate_constant_per_second": {"r²SCAN+rVV10": [5.7, 8.5, 10.3], "rev-vdW-DF2": [6.5, 9.1, 10.9], "optB88-vdW": [3.9, 7.0, 9.1], "HSE06-D3(BJ)": [5.9, 8.6, 10.4], "ωB97M-V": [6.7, 9.3, 11.0], "spread": [2.8, 2.3, 1.9]}}}, "fastest_reaction_by_r²SCAN+rVV10_at_250_C": {"equation": "O–H* + SiMe₂(NMe₂)₂ → O–SiMe₂(NMe₂)* + HNMe₂", "sort": "exchange of its NMe₂ with the face's O–H", "lengths_at_its_top_Å": {"O–H, parting": 1.95, "H–N, forming": 1.02, "Si–O, forming": 2.2}, "barrier_eV": {"r²SCAN+rVV10": 0.5, "rev-vdW-DF2": 0.55, "optB88-vdW": 0.45, "HSE06-D3(BJ)": 0.6, "ωB97M-V": 0.35, "spread": "0.25 eV (50%)"}, "top_eV": {"r²SCAN+rVV10": -0.8, "rev-vdW-DF2": -0.68, "optB88-vdW": -0.99, "ωB97M-V": -0.86}, "desorption_barrier_of_the_by_product_eV": {"r²SCAN+rVV10": 0.41, "rev-vdW-DF2": 0.37, "optB88-vdW": 0.54, "HSE06-D3(BJ)": 0.41, "ωB97M-V": 0.45, "spread": "0.17 eV (41%)"}, "vibrations": "calculated", "log10_prefactor_per_second_at_250_C": 11.3}, "log10_rate_of_the_fastest_reaction_per_site_per_second": {"r²SCAN+rVV10": [3.6, 2.3, 1.4], "rev-vdW-DF2": [2.3, 1.2, 0.4], "optB88-vdW": [4.6, 2.9], "HSE06-D3(BJ)": [2.3, 1.2, 0.4], "ωB97M-V": [4.4, 2.9, 1.8]}}}, "inhibitor_layers": {"Ru(0001)": {"form": "a layer of SiC₆H₁₇N₂ from SiMe₂(NMe₂)₂, held by C–Ru and N–Ru bonds (SiMe₂(NMe₂)₂ → SiC₆H₁₇N₂* + ½ H₂)", "molecules_in_the_cell": 3, "molecules_per_nm2": 1.9, "height_Å": 5.5, "bonds_to_the_face": {"C–Ru": {"for_each_molecule": 1.7, "mean_Å": 2.22}, "N–Ru": {"for_each_molecule": 1.3, "mean_Å": 2.29}}, "share_of_the_face_hidden_from_above": 0.93, "widest_opening_from_above_Å": 1.3, "widest_opening_with_one_missing_Å": 5.4, "energy_of_adding_the_first_eV": {"r²SCAN+rVV10": -2.2, "rev-vdW-DF2": -1.79, "optB88-vdW": -1.77, "spread": "0.43 eV (20%)"}, "loss_by_heat": {"equation": "C₆H₁₇N₂Si* → CH₂* + C₅H₁₅N₂Si*", "doubts": ["Only the scission of one of each molecule's Si–C bonds was searched. Its other bonds may part far sooner.", "Some of these results are doubtful; see the notes after them."], "top_eV": {"r²SCAN+rVV10": 0.22, "rev-vdW-DF2": 0.22, "optB88-vdW": 0.38, "spread": "0.16 eV (73%)"}, "reaction_energy_eV": {"r²SCAN+rVV10": -0.59, "rev-vdW-DF2": -0.53, "optB88-vdW": -0.32, "spread": "0.27 eV (46%)"}, "vibrations": "calculated and estimated", "log10_rate_of_crossing_its_top_per_molecule_per_second": {"r²SCAN+rVV10": [10.8, 11.1, 11.4], "rev-vdW-DF2": [10.8, 11.2, 11.4], "optB88-vdW": [8.9, 9.6, 10.1], "spread": [1.9, 1.6, 1.3]}, "notes_on_the_results": {"doubts": ["By r²SCAN+rVV10 at 250 °C its product mostly falls back, so its rate of crossing is an upper limit on its decomposing by this path.", "In C₆H₁₇N₂Si* → CH₂* + C₅H₁₅N₂Si* nothing was followed to the gas. Its products were reached by no joined path, and may still lie far above their lowest places. So the molecule may decompose nearly as fast as it crosses that top.", "Its reaction energy is that of a lower form of the product, to which no way was calculated."]}}, "loss_by_H₂O": {"equation": "C₆H₁₇N₂Si* + H₂O → SiMe₂(NMe₂)₂ + OH*", "doubts": ["Some of these results are doubtful; see the notes after them."], "top_eV": {"r²SCAN+rVV10": 0.38, "rev-vdW-DF2": 0.51, "optB88-vdW": 0.49, "spread": "0.13 eV (34%)"}, "reaction_energy_with_the_by_product_in_the_gas_eV": {"r²SCAN+rVV10": 0.78, "rev-vdW-DF2": 0.56, "optB88-vdW": 0.63, "spread": "0.22 eV (28%)"}, "vibrations": "calculated", "log10_rate_per_molecule_per_second": {"r²SCAN+rVV10": [-1.4, -0.7, -0.3], "rev-vdW-DF2": [-3.0, -2.0, -1.3], "optB88-vdW": [-2.7, -1.8, -1.1], "spread": [1.6, 1.3, 1.0]}, "notes_on_the_results": {"doubts": ["The layer is crowded, in that its weakest molecule gains 1.4 eV less than a lone one in r²SCAN+rVV10. Any one molecule's loss can relieve that, so a fast loss may only thin the layer."]}}}, "SiO₂": {"form": "a layer of SiC₄H₁₂N from SiMe₂(NMe₂)₂, held by Si–O bonds, in place of some of the face's H (SiMe₂(NMe₂)₂ + H* → SiC₄H₁₂N* + C₂H₇N)", "molecules_in_the_cell": 3, "height_Å": 3.8, "bonds_to_the_face": {"Si–O": {"for_each_molecule": 1.0, "mean_Å": 1.68}}, "share_of_the_face_hidden_from_above": 0.74, "widest_opening_from_above_Å": 4.0, "widest_opening_with_one_missing_Å": 6.1, "face's_protons_left_in_the_cell": {"O–H": 3}, "energy_of_adding_the_first_eV": {"r²SCAN+rVV10": -1.47, "rev-vdW-DF2": -1.4, "optB88-vdW": -1.56, "HSE06-D3(BJ)": -1.49, "ωB97M-V": -1.41, "spread": "0.16 eV (11%)"}, "loss_by_heat": {"equation": "C₄H₁₂NOSi* + H* → C₄H₁₃NOSi", "doubts": ["Some of these results are doubtful; see the notes after them."], "top_eV": {"r²SCAN+rVV10": 2.06, "rev-vdW-DF2": 1.89, "optB88-vdW": 1.96, "HSE06-D3(BJ)": 2.03, "ωB97M-V": 2.03, "spread": "0.17 eV (8%)"}, "reaction_energy_with_the_by_product_in_the_gas_eV": {"r²SCAN+rVV10": 2.52, "rev-vdW-DF2": 2.26, "optB88-vdW": 2.59, "HSE06-D3(BJ)": 2.54, "ωB97M-V": 2.56, "spread": "0.33 eV (13%)"}, "vibrations": "calculated", "log10_rate_per_molecule_per_second": {"r²SCAN+rVV10": [-11.2, -6.6, -3.4], "rev-vdW-DF2": [-9.2, -4.9, -2.0], "optB88-vdW": [-10.5, -5.7, -2.6], "HSE06-D3(BJ)": [-10.9, -6.3, -3.2], "ωB97M-V": [-10.9, -6.3, -3.2], "spread": [2.0, 1.7, 1.4]}, "notes_on_the_results": {"doubts": ["Another proposed path, which might be lower, came to nothing in DFT.", "A path with a saddle 0.22 eV lower was passed over, for its poorer product or its other stages.", "The layer is crowded, in that its weakest molecule gains 0.5 eV less than a lone one in r²SCAN+rVV10. Any one molecule's loss can relieve that, so a fast loss may only thin the layer."]}}, "loss_by_H₂O": {"equation": "C₄H₁₂NSi* + H₂O → C₄H₁₃NOSi + H*", "doubts": ["Some of these results are doubtful; see the notes after them."], "top_eV": {"r²SCAN+rVV10": 0.93, "rev-vdW-DF2": 0.92, "optB88-vdW": 0.92, "HSE06-D3(BJ)": 1.05, "ωB97M-V": 1.04, "spread": "0.13 eV (14%)"}, "reaction_energy_with_the_by_product_in_the_gas_eV": {"r²SCAN+rVV10": 0.35, "rev-vdW-DF2": 0.25, "optB88-vdW": 0.52, "HSE06-D3(BJ)": 0.47, "ωB97M-V": 0.52, "spread": "0.27 eV (77%)"}, "vibrations": "calculated", "log10_rate_per_molecule_per_second": {"r²SCAN+rVV10": [-10.5, -8.3, -6.8], "rev-vdW-DF2": [-10.3, -8.2, -6.7], "optB88-vdW": [-10.3, -8.2, -6.7], "HSE06-D3(BJ)": [-11.8, -9.4, -7.7], "ωB97M-V": [-11.7, -9.3, -7.7], "spread": [1.5, 1.2, 1.0]}, "notes_on_the_results": {"doubts": ["The layer is crowded, in that its weakest molecule gains 0.5 eV less than a lone one in r²SCAN+rVV10. Any one molecule's loss can relieve that, so a fast loss may only thin the layer."]}}}}, "precursor_on_a_full_layer": {"Ru(0001)": {"note": "These take the layer as given, though r²SCAN+rVV10 doesn't show it to stay at 150 or 250 or 350 °C.", "cell": "1.57 nm², with 178 atoms in the slab and its layer, 2×2 k-points and a cutoff of 510 eV", "whole_molecule": {"held_by": "no bond or hydrogen bond, going by distances", "shortest_distances_Å": {"its Ti to an inhibitor's H": 3.12}, "bader_charge_of_the_bound_molecule_e": 0.0, "binding_energy_eV": {"rev-vdW-DF2": -0.54, "optB88-vdW": -0.84}, "vibrations": "estimated", "desorption": {"log10_rate_constant_per_second": {"r²SCAN+rVV10": [11.9, "at once", "at once"], "rev-vdW-DF2": ["at once", "at once", "at once"], "optB88-vdW": [10.2, 11.8, 13.0]}}}, "fastest_reaction_by_r²SCAN+rVV10_at_250_C": {"equation": "Ti(NMe₂)₄ → C₈H₂₃N₄Ti* + H*, by C–H scission", "doubts": ["Some of these results are doubtful; see the notes after them."], "sort": "scission of one of its C–H bonds", "lengths_at_its_top_Å": {"C–H, parting": 1.74}, "barrier_eV": {"r²SCAN+rVV10": 1.22, "rev-vdW-DF2": 1.39, "optB88-vdW": 1.36, "spread": "0.17 eV (14%)"}, "top_eV": {"r²SCAN+rVV10": 0.52, "rev-vdW-DF2": 0.85, "optB88-vdW": 0.52, "spread": "0.33 eV (63%)"}, "reaction_energy_eV": {"r²SCAN+rVV10": 0.04, "rev-vdW-DF2": 0.45, "optB88-vdW": 0.12, "spread": "0.41 eV"}, "vibrations": "estimated", "log10_prefactor_per_second_at_250_C": 10.5, "notes_on_the_results": {"doubts": ["By r²SCAN+rVV10 at 250 °C its H could return within a second, so its rate holds only if that H is carried off.", "The search moved inhibitors by up to 2.4 Å across the face, and the energies include that. No barrier to those moves was calculated, so the layer may block more than this shows."]}}, "log10_rate_of_the_fastest_reaction_per_site_per_second": {"r²SCAN+rVV10": [-9.3, -8.4, -7.7], "rev-vdW-DF2": [-13.2, -11.5, -10.3], "optB88-vdW": [-9.2, -8.3, -7.7], "spread": [4.0, 3.2, 2.6]}}, "SiO₂": {"cell": "1.45 nm², with 152 atoms in the slab and its layer, 1×1 k-points and a cutoff of 540 eV", "whole_molecule": {"held_by": "no bond or hydrogen bond, going by distances", "shortest_distances_Å": {"its C to an inhibitor's H": 2.75}, "bader_charge_of_the_bound_molecule_e": 0.0, "binding_energy_eV": {"r²SCAN+rVV10": -0.71, "rev-vdW-DF2": -0.63, "optB88-vdW": -0.97, "HSE06-D3(BJ)": -0.77, "ωB97M-V": -0.8, "spread": "0.34 eV (48%)"}, "vibrations": "estimated", "desorption": {"log10_rate_constant_per_second": {"r²SCAN+rVV10": [11.7, "at once", "at once"], "rev-vdW-DF2": [12.6, "at once", "at once"], "optB88-vdW": [8.6, 10.6, 11.9], "HSE06-D3(BJ)": [11.0, 12.5, "at once"], "ωB97M-V": [10.7, 12.3, "at once"], "spread": [4.0, null, null]}}}, "fastest_reaction_by_r²SCAN+rVV10_at_250_C": {"equation": "O–H* + Ti(NMe₂)₄ → O–Ti(NMe₂)₃* + HNMe₂", "doubts": ["Some of these results are doubtful; see the notes after them."], "sort": "exchange of its NMe₂ with the face's O–H", "lengths_at_its_top_Å": {"O–H, parting": 1.22, "H–N, forming": 1.26, "Ti–O, forming": 3.66}, "barrier_eV": {"r²SCAN+rVV10": 0.48, "rev-vdW-DF2": 0.65, "optB88-vdW": 0.57, "HSE06-D3(BJ)": 0.7, "ωB97M-V": 0.44, "spread": "0.26 eV (54%)"}, "top_eV": {"r²SCAN+rVV10": -0.23, "rev-vdW-DF2": 0.02, "optB88-vdW": -0.4, "HSE06-D3(BJ)": -0.07, "ωB97M-V": -0.35, "spread": "0.42 eV (183%)"}, "reaction_energy_with_the_by_product_in_the_gas_eV": {"r²SCAN+rVV10": -0.61, "rev-vdW-DF2": -0.42, "optB88-vdW": -0.76, "HSE06-D3(BJ)": -0.6, "ωB97M-V": -0.83, "spread": "0.41 eV (67%)"}, "vibrations": "calculated and estimated", "log10_prefactor_per_second_at_250_C": 11.2, "notes_on_the_results": {"doubts": ["Its saddle wasn't followed down to the reactants and the products."]}}, "log10_rate_of_the_fastest_reaction_per_site_per_second": {"r²SCAN+rVV10": [-1.8, -2.4], "rev-vdW-DF2": [-5.0, -5.2, -5.4], "optB88-vdW": [0.3, -0.5, -1.2], "HSE06-D3(BJ)": [-3.7, -3.7], "ωB97M-V": [-0.3, -1.0, -1.4]}, "other_reactions": [{"equation": "O–[C₄H₁₂NSi]* + Ti(NMe₂)₄ → O–Ti(NMe₂)₃* + [C₄H₁₂NSi]NMe₂, where the inhibitor's group is in square brackets", "doubts": ["Some of these results are doubtful; see the notes after them."], "r²SCAN+rVV10": {"reaction_energy_with_the_by_product_in_the_gas_eV": -0.2}, "notes_on_the_results": {"doubts": ["Its saddle wasn't followed down to the reactants and the products."]}}]}}, "precursor_on_a_layer_with_one_molecule_missing": {"Ru(0001)": {"note": "These take the layer as given, though r²SCAN+rVV10 doesn't show it to stay at 150 or 250 or 350 °C.", "cell": "1.57 nm², with 152 atoms in the slab and its layer, 2×2 k-points and a cutoff of 510 eV", "doubts": ["Some of these results are doubtful; see the notes after them."], "whole_molecule": {"held_by": "no bond or hydrogen bond, going by distances", "shortest_distances_Å": {"its H to the face's Ru": 2.28}, "height_of_its_Ti_above_the_undisturbed_layer's_highest_heavy_atom_Å": 0.6, "bader_charge_of_the_bound_molecule_e": -0.05, "binding_energy_eV": {"r²SCAN+rVV10": -1.19, "rev-vdW-DF2": -1.0, "optB88-vdW": -1.33, "spread": "0.33 eV (28%)"}, "vibrations": "estimated", "desorption": {"log10_prefactor_per_second_at_250_C": 18.8, "log10_rate_constant_per_second": {"r²SCAN+rVV10": [5.9, 8.4, 10.1], "rev-vdW-DF2": [8.3, 10.3, 11.7], "optB88-vdW": [4.4, 7.2, 9.0], "spread": [3.9, 3.1, 2.7]}}}, "fastest_reaction_by_r²SCAN+rVV10_at_250_C": {"equation": "Ti(NMe₂)₄ → C₈H₂₃N₄Ti* + H*, by C–H scission", "doubts": ["Some of these results are doubtful; see the notes after them."], "sort": "scission of one of its C–H bonds", "lengths_at_its_top_Å": {"C–H, parting": 1.57}, "barrier_eV": {"r²SCAN+rVV10": 0.56, "rev-vdW-DF2": 0.61, "optB88-vdW": 0.7, "spread": "0.14 eV (25%)"}, "top_eV": {"r²SCAN+rVV10": -0.63, "rev-vdW-DF2": -0.39, "optB88-vdW": -0.63, "spread": "0.24 eV (38%)"}, "reaction_energy_eV": {"r²SCAN+rVV10": -1.56, "rev-vdW-DF2": -1.24, "optB88-vdW": -1.41, "spread": "0.32 eV (21%)"}, "vibrations": "estimated", "log10_prefactor_per_second_at_250_C": 12.5, "notes_on_the_results": {"doubts": ["By r²SCAN+rVV10 at 250 °C its H could return within a second, so its rate holds only if that H is carried off."]}}, "log10_rate_of_the_fastest_reaction_per_site_per_second": {"r²SCAN+rVV10": [4.2, 3.4], "rev-vdW-DF2": [3.4, 2.3, 1.6], "optB88-vdW": [4.2, 3.4]}, "notes_on_the_results": {"doubts": ["The whole precursor also has a lower state between the inhibitors. The rates don't wait in it, and so may be too high where it's cool."]}}, "SiO₂": {"cell": "1.45 nm², with 135 atoms in the slab and its layer, 1×1 k-points and a cutoff of 540 eV", "whole_molecule": {"held_by": "no bond or hydrogen bond, going by distances", "shortest_distances_Å": {"its H to an inhibitor's H": 2.2}, "height_of_its_Ti_above_the_undisturbed_layer's_highest_heavy_atom_Å": 0.8, "bader_charge_of_the_bound_molecule_e": 0.01, "binding_energy_eV": {"r²SCAN+rVV10": -0.76, "rev-vdW-DF2": -0.65, "optB88-vdW": -1.03, "HSE06-D3(BJ)": -0.81, "ωB97M-V": -0.85, "spread": "0.38 eV (50%)"}, "vibrations": "estimated", "desorption": {"log10_prefactor_per_second_at_250_C": 18.8, "log10_rate_constant_per_second": {"r²SCAN+rVV10": [11.1, 12.6, "at once"], "rev-vdW-DF2": [12.4, "at once", "at once"], "optB88-vdW": [7.9, 11.4], "HSE06-D3(BJ)": [10.5, 12.1, "at once"], "ωB97M-V": [10.1, 11.8, 12.9]}}}, "fastest_reaction_by_r²SCAN+rVV10_at_250_C": {"equation": "O–H* + Ti(NMe₂)₄ → O–Ti(NMe₂)₃* + HNMe₂", "sort": "exchange of its NMe₂ with the face's O–H", "lengths_at_its_top_Å": {"O–H, parting": 1.2, "H–N, forming": 1.28, "Ti–O, forming": 3.83}, "barrier_eV": {"r²SCAN+rVV10": 0.07, "rev-vdW-DF2": 0.09, "optB88-vdW": 0.04, "HSE06-D3(BJ)": 0.11, "ωB97M-V": 0.11, "spread": "0.07 eV"}, "top_eV": {"rev-vdW-DF2": -0.56, "optB88-vdW": -0.98, "HSE06-D3(BJ)": -0.71, "ωB97M-V": -0.74}, "reaction_energy_with_the_by_product_in_the_gas_eV": {"r²SCAN+rVV10": -1.18, "rev-vdW-DF2": -1.07, "optB88-vdW": -1.44, "HSE06-D3(BJ)": -1.36, "ωB97M-V": -1.37, "spread": "0.37 eV (31%)"}, "desorption_barrier_of_the_by_product_eV": {"r²SCAN+rVV10": 0.33, "rev-vdW-DF2": 0.19, "optB88-vdW": 0.35, "HSE06-D3(BJ)": 0.15, "ωB97M-V": 0.33, "spread": "0.20 eV (61%)"}, "vibrations": "calculated and estimated", "log10_prefactor_per_second_at_250_C": 11.8, "notes_on_the_results": {"doubts": ["The search met a form of the layer that lies 0.30 eV below the one that it was given, and its energies count from that."]}}, "log10_rate_of_the_fastest_reaction_per_site_per_second": {"r²SCAN+rVV10": [3.0], "rev-vdW-DF2": [3.0, 1.8, 1.1], "optB88-vdW": [4.2, 4.2, 4.0], "HSE06-D3(BJ)": [3.2, 2.2], "ωB97M-V": [4.2, 3.4, 2.5]}, "other_reactions": [{"equation": "O–[C₄H₁₂NSi]* + Ti(NMe₂)₄ → O–Ti(NMe₂)₃* + [C₄H₁₂NSi]NMe₂, where the inhibitor's group is in square brackets", "doubts": ["Some of these results are doubtful; see the notes after them."], "r²SCAN+rVV10": {"reaction_energy_with_the_by_product_in_the_gas_eV": -0.21}, "notes_on_the_results": {"doubts": ["Its saddle wasn't followed down to the reactants and the products.", "The search met a form of the layer that lies 0.35 eV below the one that it was given, and its energies count from that."]}}], "notes_on_the_results": {"doubts": ["The search met a form of the layer that lies 0.30 eV below the one that it was given, and its energies count from that."]}}}, "comparison": {"about": "These are calculated steps on ideal slabs, and no forecast of whether or where a film grows, even where the methods agree. A rule that we built on such steps called 22 of 50 published cases of selective deposition rightly (44%), where always saying “no selectivity” gets 25. What follows comes from the same states as the rates above. The precursor's uptake is how often an empty site gains it for at least a second. Where the bound molecule stays that long, every collision is assumed to count, less any that a calculated saddle before that state turns back. Otherwise it's the collisions times the chance of its likeliest reaction that leaves its central atom there. It has a range where a product can fall back or carry that atom off, or where the whole molecule, if it ignored its neighbours, would fill most sites but leaves within a second, as the further step that uses that state up takes a second or no time. Where r²SCAN+rVV10 has a by-product leave within that second, its calculated exit is the further step, and gives no range. By our own criterion the inhibitor stays where a lone molecule takes the layer's form within 100 s at 100 Pa, and then can't return to the gas within a second. A form that loses an H to a metal, or an acidic one to a bare metallic nitride's N or a metal's adsorbed O (whose hop to the metal is assumed), stays instead unless it's over 0.2 eV uphill in free energy, with that H adsorbed or gone as H₂ at 0.1 Pa, and always where we lack the H's energy. The layer is then taken to be complete, unless heat removes one of its molecules, or takes one over the top of a scission on a metal (other than a β hydrogen's), within a second, which may only thin it, and the precursor then has no rate. Nor has it where a form that wouldn't last crosses such a top, or loses one of two fragments other than H, sooner than it returns to the gas. Otherwise, where no form stays the surface is taken to be clean, though a few molecules may still break there, and where only another form does, whose layer wasn't calculated, the precursor has no rate. A layer is full by our own cut-off on what a further molecule gains, and a missing molecule's site is as it was before the inhibitor came. Further bonds, cross-links and reactions of a molecule's leftover ligands are left out, and only a few sorts of loss were searched. A form that has given off a by-product is assumed not to return, though on a hydroxylated oxide it might, by taking a neighbouring OH's proton.", "the_inhibitor's_fate": {"Ru(0001)": {"note": "These leave out a possible way of decomposing, which wasn't searched.", "r²SCAN+rVV10": ["thins or decomposes", "thins or decomposes", "thins or decomposes"], "rev-vdW-DF2": ["thins or decomposes", "thins or decomposes", "thins or decomposes"], "optB88-vdW": ["thins or decomposes", "thins or decomposes", "thins or decomposes"]}, "SiO₂": {"r²SCAN+rVV10": ["stays", "stays", "stays"], "rev-vdW-DF2": ["stays", "stays", "stays"], "optB88-vdW": ["stays", "stays", "stays"], "HSE06-D3(BJ)": ["stays", "stays", "stays"], "ωB97M-V": ["stays", "stays", "stays"]}}, "log10_of_the_precursor's_uptake_on_Ru(0001)_over_that_on_SiO₂": {"without the inhibitor": {"r²SCAN+rVV10": [0.0, 0.0, 0.6], "rev-vdW-DF2": [0.0, 0.4, 1.8], "optB88-vdW": [0.0, 0.0, 0.0], "spread": [0.0, 0.4, 1.8]}}, "at_250_C": {"the inhibitor": "By r²SCAN+rVV10, on Ru(0001) the inhibitor thins or decomposes, and on SiO₂ it stays. On Ru(0001) heat breaks up a better-held molecule of the layer in very roughly 10^-11 s (C₆H₁₇N₂Si* → CH₂* + C₅H₁₅N₂Si*, -0.6 eV), though its fragments may rejoin. What that leaves can differ from the calculated gap. On Ru(0001) H₂O removes a better-held molecule of the layer in about 10^1 s (C₆H₁₇N₂Si* + H₂O → SiMe₂(NMe₂)₂ + OH*, +0.8 eV), which may only thin it, as it's crowded. What that leaves can differ from the calculated gap. On SiO₂ one more molecule would still lower the free energy, by up to 0.5 eV, so a real layer may be denser, and may block better. On SiO₂ each of its molecules keeps a reactive group on its Si, whose further reactions are left out.", "without the inhibitor": "By r²SCAN+rVV10, on Ru(0001) the precursor binds by 3.7 eV and stays, and is assumed to be taken up at every collision, which is an upper limit, as any barrier on its way in is left out. On SiO₂ the precursor is taken up by reacting (O–H* + Ti(NMe₂)₄ → O–Ti(NMe₂)₃* + HNMe₂), at about 10^4 s⁻¹. On SiO₂ part of that reaction's way has no calculated top, so the rate may be too high. Its calculated uptake is within tenfold on the two by all 3 methods. It's over 1 s⁻¹ on both by all 3 methods."}}, "run_times": {"about": "Measured hours of all the calculations that this pair draws on, most of which other records share. A card is a GPU.", "programs": ["dft", "dft", "PET-MAD-S 1.6.0", "simple-dftd3 1.7"], "r²SCAN+rVV10": {"core_hours": 1959.08}, "rev-vdW-DF2": {"core_hours": 220.06}, "optB88-vdW": {"core_hours": 230.81}, "HSE06-D3(BJ)": {"core_hours": 21.61, "card_hours": 0.17}, "ωB97M-V": {"core_hours": 35.11, "card_hours": 0.32}, "searches, and other runs": {"core_hours": 679.56, "card_hours": 0.23}}}